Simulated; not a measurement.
{"material": "MgS₀.₆₈₇₅Se₀.₃₁₂₅/Ge on Ge(110)", "family": "junctions between semiconductors of different families", "design": {"substrate": "Ge", "face": "110", "first": "MgS0.6875Se0.3125", "second": "Ge"}, "junction": "MgS₀.₆₈₇₅Se₀.₃₁₂₅/Ge on Ge(110)", "substrate": "Ge", "face": "110", "method": "VASP. Each layer is strained to the substrate's lattice and relaxed in r²SCAN+rVV10. Its band edges are HSE06's, plus the shift that spin–orbit coupling gives the valence edge in r²SCAN. A superlattice of the two, relaxed in r²SCAN, lines them up. An alloy's conduction edge is the centre of its lowest unfolded valley. Its valence edge comes from the centre of its cell's three top levels, split again by the standard three-band formula, with its parents' calculated splitting under this strain and the cell's own strength of spin–orbit coupling.", "check_against_measurements": {"summary": "Against 14 measured junctions between families, the barrier for holes missed by 0.38 eV on average and by up to 0.75. Ten have germanium or its tin alloy as one side, six of them from one laboratory, and all ten steps came out too large in size. Only two join a III–V to a II–VI, and both came out about 0.2 eV too small. The other two, with silicon and copper chloride, came out 0.6 eV too small, and silicon-rich layers were left out of these rules after that was seen. Ten were measured on (001), where the offset depends on the interface's make-up, and all were calculated on (110). Barriers for electrons missed by 0.34 on average, their changes were no better than predicting none, and the gaps weren't scored.", "properties": {"barrier for holes": {"bar": "missed, with values 0.38 eV off on average against a bar of 0.34, though its error in a change is 0.17 where predicting no change has 0.49", "least_change_taken_as_resolved": "0.65 eV"}}, "failed": {"barrier for electrons": "an error in a change of 0.34 eV, against a bar of 0.17 and 0.33 for predicting no change"}}, "limits": "The atoms are at rest and the interfaces abrupt. Each layer is taken as coherent and uniform, whether or not it could be grown so. This method's gaps are mostly too small, by up to about 0.3 eV in cubic III–V compounds, 0.5 in cubic II–VI ones and 0.9 in ZnO, so it can close a narrow gap that is really open. Real interfaces between families mix and dope each other, which is left out. Against the centre of the top levels in cells of 256 atoms, in r²SCAN without spin–orbit coupling, an alloy's valence edge was mostly within 0.04 eV, but up to 0.12 too low in alloys of very unlike anions, whose highest, partly localised level lay up to 0.18 above it. The small cell also mixes the valleys, so the conduction edge can lie 0.3 eV above the cell's lowest level, and is then uncertain by about 0.1.", "definition": "A barrier is the step in energy that a carrier meets in passing from the first layer into the second, as the mean of the superlattice's two interfaces. For electrons it is the second layer's conduction edge less the first's, and for holes the first layer's valence edge less the second's.", "barriers_eV": {"HSE06": {"electrons": -0.443, "holes": -2.796}, "HSE06 with spin–orbit coupling": {"electrons": -0.443, "holes": -2.833}}, "alignment_as_calculated": "of type I, with both carriers in the second layer, though its smaller barrier is near enough to zero for the method's error to change the type", "first_layer": {"material": "MgS0.6875Se0.3125", "cell": "one special quasirandom structure of 32 atoms", "unstrained_a_by_Vegards_law_A": 5.737, "mean_strain_in_plane_percent": -1.52, "strain_along_growth_axis_percent": 1.42, "mean_tensile_stress_in_plane_GPa": -1.3, "mean_bond_lengths_A": {"Mg–S": 2.444, "Mg–Se": 2.534}, "band_gap_eV": {"HSE06": 4.05, "HSE06 with spin–orbit coupling": 3.992}, "HSE06_valleys_above_conduction_edge_eV": {"Γ": [0.0], "X": [0.36, 0.36, 0.31], "Δ": [0.56, 0.56, 0.52], "L": [1.75, 1.75, 1.61, 1.61]}, "splitting_of_top_two_valence_bands_from_its_parents_under_this_strain_eV": 0.094, "small_cells_own_highest_level_above_the_valence_edge_eV": 0.042, "structure_before_relaxing": {"cell_A": [[7.99, 0.0, 0.0], [0.0, 11.3, 0.0], [0.0, 0.0, 8.188]], "symbols": ["Mg", "S", "Mg", "S", "Mg", "Se", "Mg", "S", "Mg", "S", "Mg", "S", "Mg", "S", "Mg", "Se", "Mg", "S", "Mg", "S", "Mg", "S", "Mg", "S", "Mg", "S", "Mg", "Se", "Mg", "Se", "Mg", "Se"], "positions_A": [[0.0, 0.0, 1.024], [0.0, 1.412, 3.071], [1.998, 2.825, 3.071], [1.998, 4.238, 1.024], [0.0, 0.0, 5.118], [0.0, 1.412, 7.165], [1.998, 2.825, 7.165], [1.998, 4.238, 5.118], [0.0, 5.65, 1.024], [0.0, 7.062, 3.071], [1.998, 8.475, 3.071], [1.998, 9.888, 1.024], [0.0, 5.65, 5.118], [0.0, 7.062, 7.165], [1.998, 8.475, 7.165], [1.998, 9.888, 5.118], [3.995, 0.0, 1.024], [3.995, 1.412, 3.071], [5.993, 2.825, 3.071], [5.993, 4.238, 1.024], [3.995, 0.0, 5.118], [3.995, 1.412, 7.165], [5.993, 2.825, 7.165], [5.993, 4.238, 5.118], [3.995, 5.65, 1.024], [3.995, 7.062, 3.071], [5.993, 8.475, 3.071], [5.993, 9.888, 1.024], [3.995, 5.65, 5.118], [3.995, 7.062, 7.165], [5.993, 8.475, 7.165], [5.993, 9.888, 5.118]]}, "structure_after_relaxing": {"cell_A": [[7.99, 0.0, 0.0], [0.0, 11.3, 0.0], [0.0, 0.0, 8.228]], "symbols": ["Mg", "S", "Mg", "S", "Mg", "Se", "Mg", "S", "Mg", "S", "Mg", "S", "Mg", "S", "Mg", "Se", "Mg", "S", "Mg", "S", "Mg", "S", "Mg", "S", "Mg", "S", "Mg", "Se", "Mg", "Se", "Mg", "Se"], "positions_A": [[0.06, 0.032, 1.092], [0.006, 1.46, 3.073], [1.997, 2.855, 3.087], [1.99, 4.219, 1.057], [0.002, 0.088, 5.081], [0.017, 1.459, 7.214], [2.056, 2.959, 7.199], [1.998, 4.228, 5.114], [-0.002, 5.624, 1.028], [0.008, 6.973, 3.078], [1.998, 8.397, 3.026], [2.006, 9.872, 1.058], [0.002, 5.63, 5.143], [0.016, 6.984, 7.207], [1.939, 8.499, 7.259], [2.009, 9.862, 5.113], [3.937, 0.084, 1.028], [3.989, 1.457, 3.072], [5.994, 2.853, 3.084], [5.999, 4.211, 1.047], [3.993, 0.141, 5.142], [3.979, 1.463, 7.212], [5.935, 2.911, 7.201], [5.991, 4.22, 5.124], [3.996, 5.575, 1.091], [3.986, 6.985, 3.071], [5.992, 8.36, 3.083], [5.985, 9.879, 1.053], [3.993, 5.619, 5.083], [3.98, 6.99, 7.216], [6.053, 8.44, 7.201], [5.981, 9.873, 5.118]]}}, "second_layer": {"material": "Ge", "cell": "four atoms", "unstrained_a_by_Vegards_law_A": 5.65, "mean_strain_in_plane_percent": 0.0, "strain_along_growth_axis_percent": -0.0, "mean_tensile_stress_in_plane_GPa": -0.1, "mean_bond_lengths_A": {"Ge–Ge": 2.447}, "band_gap_eV": {"HSE06": 0.812, "HSE06 with spin–orbit coupling": 0.716}, "HSE06_valleys_above_conduction_edge_eV": {"L": [-0.0, -0.0, 0.0, 0.0], "Γ": [0.09], "Δ": [0.24, 0.24, 0.24], "X": [0.44, 0.44, 0.44]}, "r2SCAN_splitting_of_top_two_valence_bands_eV": 0.0, "structure_before_relaxing": {"cell_A": [[3.995, 0.0, 0.0], [0.0, 5.65, 0.0], [0.0, 0.0, 3.995]], "symbols": ["Ge", "Ge", "Ge", "Ge"], "positions_A": [[0.0, 0.0, 0.999], [0.0, 1.412, 2.996], [1.998, 2.825, 2.996], [1.998, 4.238, 0.999]]}, "structure_after_relaxing": {"cell_A": [[3.995, 0.0, 0.0], [0.0, 5.65, 0.0], [0.0, 0.0, 3.995]], "symbols": ["Ge", "Ge", "Ge", "Ge"], "positions_A": [[0.0, 0.0, 0.999], [0.0, 1.412, 2.996], [1.998, 2.825, 2.996], [1.998, 4.238, 0.999]]}}, "superlattice_before_relaxing": {"cell_A": [[7.99, 0.0, 0.0], [0.0, 11.3, 0.0], [0.0, 0.0, 32.437]], "symbols": ["Mg", "S", "Mg", "S", "Mg", "Se", "Mg", "S", "Mg", "S", "Mg", "S", "Mg", "S", "Mg", "Se", "Mg", "S", "Mg", "S", "Mg", "S", "Mg", "S", "Mg", "S", "Mg", "Se", "Mg", "Se", "Mg", "Se", "Mg", "S", "Mg", "S", "Mg", "Se", "Mg", "S", "Mg", "S", "Mg", "S", "Mg", "S", "Mg", "Se", "Mg", "S", "Mg", "S", "Mg", "S", "Mg", "S", "Mg", "S", "Mg", "Se", "Mg", "Se", "Mg", "Se", "Ge", "Ge", "Ge", "Ge", "Ge", "Ge", "Ge", "Ge", "Ge", "Ge", "Ge", "Ge", "Ge", "Ge", "Ge", "Ge", "Ge", "Ge", "Ge", "Ge", "Ge", "Ge", "Ge", "Ge", "Ge", "Ge", "Ge", "Ge", "Ge", "Ge", "Ge", "Ge", "Ge", "Ge", "Ge", "Ge", "Ge", "Ge", "Ge", "Ge", "Ge", "Ge", "Ge", "Ge", "Ge", "Ge", "Ge", "Ge", "Ge", "Ge", "Ge", "Ge", "Ge", "Ge", "Ge", "Ge", "Ge", "Ge", "Ge", "Ge", "Ge", "Ge", "Ge", "Ge"], "positions_A": [[0.06, 0.032, 1.092], [0.006, 1.46, 3.073], [1.997, 2.855, 3.087], [1.99, 4.219, 1.057], [0.002, 0.088, 5.081], [0.017, 1.459, 7.214], [2.056, 2.959, 7.199], [1.998, 4.228, 5.114], [7.989, 5.624, 1.028], [0.008, 6.973, 3.078], [1.998, 8.397, 3.026], [2.006, 9.872, 1.058], [0.002, 5.63, 5.143], [0.016, 6.984, 7.207], [1.939, 8.499, 7.259], [2.009, 9.862, 5.113], [3.937, 0.084, 1.028], [3.989, 1.457, 3.072], [5.994, 2.853, 3.084], [5.999, 4.211, 1.047], [3.993, 0.141, 5.142], [3.979, 1.463, 7.212], [5.935, 2.911, 7.201], [5.991, 4.22, 5.124], [3.996, 5.575, 1.091], [3.986, 6.985, 3.071], [5.992, 8.36, 3.083], [5.985, 9.879, 1.053], [3.993, 5.619, 5.083], [3.98, 6.99, 7.216], [6.053, 8.44, 7.201], [5.981, 9.873, 5.118], [0.06, 0.032, 9.32], [0.006, 1.46, 11.301], [1.997, 2.855, 11.315], [1.99, 4.219, 9.286], [0.002, 0.088, 13.31], [0.017, 1.459, 15.442], [2.056, 2.959, 15.428], [1.998, 4.228, 13.342], [7.989, 5.624, 9.256], [0.008, 6.973, 11.307], [1.998, 8.397, 11.254], [2.006, 9.872, 9.286], [0.002, 5.63, 13.372], [0.016, 6.984, 15.436], [1.939, 8.499, 15.487], [2.009, 9.862, 13.342], [3.937, 0.084, 9.257], [3.989, 1.457, 11.3], [5.994, 2.853, 11.312], [5.999, 4.211, 9.276], [3.993, 0.141, 13.371], [3.979, 1.463, 15.441], [5.935, 2.911, 15.43], [5.991, 4.22, 13.352], [3.996, 5.575, 9.32], [3.986, 6.985, 11.3], [5.992, 8.36, 11.311], [5.985, 9.879, 9.281], [3.993, 5.619, 13.311], [3.98, 6.99, 15.444], [6.053, 8.44, 15.43], [5.981, 9.873, 13.347], [7.99, 0.0, 17.456], [7.99, 1.412, 19.453], [1.998, 2.825, 19.453], [1.998, 4.238, 17.456], [7.99, 0.0, 21.451], [7.99, 1.412, 23.448], [1.998, 2.825, 23.448], [1.998, 4.238, 21.451], [7.99, 0.0, 25.446], [7.99, 1.412, 27.444], [1.998, 2.825, 27.444], [1.998, 4.238, 25.446], [7.99, 0.0, 29.441], [7.99, 1.412, 31.439], [1.998, 2.825, 31.439], [1.998, 4.238, 29.441], [7.99, 5.65, 17.456], [7.99, 7.062, 19.453], [1.998, 8.475, 19.453], [1.998, 9.888, 17.456], [7.99, 5.65, 21.451], [7.99, 7.062, 23.448], [1.998, 8.475, 23.448], [1.998, 9.888, 21.451], [7.99, 5.65, 25.446], [7.99, 7.062, 27.444], [1.998, 8.475, 27.444], [1.998, 9.888, 25.446], [7.99, 5.65, 29.441], [7.99, 7.062, 31.439], [1.998, 8.475, 31.439], [1.998, 9.888, 29.441], [3.995, 0.0, 17.456], [3.995, 1.412, 19.453], [5.993, 2.825, 19.453], [5.993, 4.238, 17.456], [3.995, 0.0, 21.451], [3.995, 1.412, 23.448], [5.993, 2.825, 23.448], [5.993, 4.238, 21.451], [3.995, 0.0, 25.446], [3.995, 1.412, 27.444], [5.993, 2.825, 27.444], [5.993, 4.238, 25.446], [3.995, 0.0, 29.441], [3.995, 1.412, 31.439], [5.993, 2.825, 31.439], [5.993, 4.238, 29.441], [3.995, 5.65, 17.456], [3.995, 7.062, 19.453], [5.993, 8.475, 19.453], [5.993, 9.888, 17.456], [3.995, 5.65, 21.451], [3.995, 7.062, 23.448], [5.993, 8.475, 23.448], [5.993, 9.888, 21.451], [3.995, 5.65, 25.446], [3.995, 7.062, 27.444], [5.993, 8.475, 27.444], [5.993, 9.888, 25.446], [3.995, 5.65, 29.441], [3.995, 7.062, 31.439], [5.993, 8.475, 31.439], [5.993, 9.888, 29.441]]}, "superlattice_after_relaxing": {"cell_A": [[7.99, 0.0, 0.0], [0.0, 11.3, 0.0], [0.0, 0.0, 32.437]], "symbols": ["Mg", "S", "Mg", "S", "Mg", "Se", "Mg", "S", "Mg", "S", "Mg", "S", "Mg", "S", "Mg", "Se", "Mg", "S", "Mg", "S", "Mg", "S", "Mg", "S", "Mg", "S", "Mg", "Se", "Mg", "Se", "Mg", "Se", "Mg", "S", "Mg", "S", "Mg", "Se", "Mg", "S", "Mg", "S", "Mg", "S", "Mg", "S", "Mg", "Se", "Mg", "S", "Mg", "S", "Mg", "S", "Mg", "S", "Mg", "S", "Mg", "Se", "Mg", "Se", "Mg", "Se", "Ge", "Ge", "Ge", "Ge", "Ge", "Ge", "Ge", "Ge", "Ge", "Ge", "Ge", "Ge", "Ge", "Ge", "Ge", "Ge", "Ge", "Ge", "Ge", "Ge", "Ge", "Ge", "Ge", "Ge", "Ge", "Ge", "Ge", "Ge", "Ge", "Ge", "Ge", "Ge", "Ge", "Ge", "Ge", "Ge", "Ge", "Ge", "Ge", "Ge", "Ge", "Ge", "Ge", "Ge", "Ge", "Ge", "Ge", "Ge", "Ge", "Ge", "Ge", "Ge", "Ge", "Ge", "Ge", "Ge", "Ge", "Ge", "Ge", "Ge", "Ge", "Ge", "Ge", "Ge"], "positions_A": [[0.074, -0.109, 1.117], [0.011, 1.254, 3.129], [1.996, 2.64, 3.078], [1.996, 4.044, 1.034], [0.006, -0.154, 5.094], [0.008, 1.212, 7.221], [2.054, 2.689, 7.18], [1.992, 3.986, 5.115], [7.989, 5.47, 1.084], [0.014, 6.741, 3.166], [1.998, 8.145, 3.001], [2.001, 9.675, 1.057], [0.007, 5.393, 5.192], [0.015, 6.751, 7.226], [1.936, 8.25, 7.222], [2.007, 9.621, 5.081], [3.923, -0.101, 1.154], [3.985, 1.253, 3.184], [5.994, 2.616, 3.078], [5.995, 4.038, 1.048], [3.988, -0.111, 5.198], [3.986, 1.222, 7.238], [5.935, 2.675, 7.182], [5.999, 3.986, 5.114], [3.997, 5.461, 1.048], [3.981, 6.742, 3.114], [5.992, 8.09, 3.068], [5.992, 9.704, 1.076], [3.99, 5.357, 5.096], [3.98, 6.752, 7.209], [6.054, 8.192, 7.167], [5.982, 9.633, 5.083], [0.058, -0.211, 9.323], [0.009, 1.228, 11.286], [1.996, 2.622, 11.254], [1.993, 3.987, 9.242], [0.001, -0.162, 13.275], [-0.001, 1.276, 15.404], [2.072, 2.752, 15.351], [1.995, 3.998, 13.258], [7.99, 5.386, 9.255], [0.016, 6.741, 11.29], [1.998, 8.165, 11.17], [2.003, 9.638, 9.226], [0.004, 5.396, 13.348], [0.001, 6.811, 15.4], [1.92, 8.328, 15.4], [2.003, 9.631, 13.228], [3.935, -0.167, 9.26], [3.985, 1.217, 11.288], [5.993, 2.601, 11.239], [5.998, 3.985, 9.237], [3.992, -0.125, 13.34], [3.997, 1.243, 15.403], [5.919, 2.759, 15.34], [5.995, 3.999, 13.238], [3.997, 5.348, 9.314], [3.98, 6.754, 11.289], [5.994, 8.108, 11.252], [5.985, 9.637, 9.239], [3.992, 5.367, 13.285], [3.994, 6.849, 15.399], [6.07, 8.324, 15.424], [5.986, 9.635, 13.261], [7.99, 0.089, 17.622], [7.99, 1.687, 19.474], [1.994, 3.093, 19.479], [2.006, 4.347, 17.391], [7.99, 0.251, 21.462], [7.991, 1.674, 23.454], [1.997, 3.088, 23.479], [1.998, 4.492, 21.479], [7.99, 0.258, 25.448], [7.989, 1.662, 27.447], [1.998, 3.07, 27.479], [1.998, 4.494, 25.482], [7.99, 0.275, 29.454], [8.002, 1.525, 31.548], [1.999, 2.925, 31.337], [1.998, 4.513, 29.465], [7.99, 5.733, 17.565], [7.99, 7.348, 19.429], [2.0, 8.76, 19.475], [1.989, 10.004, 17.375], [7.99, 5.906, 21.429], [7.991, 7.319, 23.438], [1.998, 8.732, 23.484], [1.997, 10.141, 21.487], [7.991, 5.908, 25.441], [7.989, 7.316, 27.441], [1.998, 8.727, 27.486], [1.997, 10.146, 25.483], [7.994, 5.921, 29.445], [7.994, 7.163, 31.546], [1.998, 8.566, 31.349], [1.998, 10.165, 29.482], [3.994, 0.097, 17.546], [3.995, 1.685, 19.434], [5.996, 3.094, 19.477], [5.985, 4.347, 17.387], [3.995, 0.253, 21.437], [3.994, 1.674, 23.44], [5.993, 3.087, 23.481], [5.992, 4.492, 21.48], [3.995, 0.259, 25.441], [3.997, 1.661, 27.447], [5.993, 3.077, 27.488], [5.993, 4.495, 25.485], [3.996, 0.275, 29.46], [3.985, 1.522, 31.561], [5.993, 2.907, 31.359], [5.993, 4.51, 29.486], [3.995, 5.725, 17.641], [3.995, 7.35, 19.47], [5.989, 8.76, 19.479], [6.0, 10.006, 17.383], [3.995, 5.905, 21.453], [3.994, 7.319, 23.452], [5.992, 8.73, 23.478], [5.993, 10.142, 21.487], [3.995, 5.907, 25.448], [3.997, 7.317, 27.441], [5.993, 8.732, 27.469], [5.993, 10.147, 25.471], [3.993, 5.922, 29.439], [3.993, 7.165, 31.533], [5.994, 8.539, 31.297], [5.993, 10.162, 29.463]]}, "run_times": ["r²SCAN+rVV10 relaxation of a strained layer in VASP, 2 runs (4 to 32 atoms): 65 to 4,178 s each on 16 vCPUs (AMD EPYC, Intel Xeon).", "r²SCAN and HSE06 levels of a strained layer in VASP, 2 runs (4 to 32 atoms): 246 to 834 s each on 16 vCPUs (AMD EPYC, Intel Xeon).", "r²SCAN levels of a strained layer, without and with spin–orbit coupling, in VASP, 2 runs (4 to 32 atoms): 62 to 713 s each on 16 vCPUs (AMD EPYC, Intel Xeon).", "r²SCAN relaxation of the superlattice in VASP (128 atoms): 3,404 s on 60 vCPUs (AMD EPYC)."]}